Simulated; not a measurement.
{"subject": "BAs with Sn on 1.56% of the B sites (5.7×10²⁰ cm⁻³)", "series": ["Dopants on 1.56% of the B sites of BAs (5.7×10²⁰ cm⁻³)", "Sn on B in BAs"], "host": {"name": "BAs", "space_group": "F-43m", "conventional_vectors_ang": {"a": [4.784, 0.0, 0.0], "b": [0.0, 4.784, 0.0], "c": [0.0, 0.0, 4.784]}, "about": "Its lattice was relaxed beforehand in our DFT code, with r²SCAN.", "conduction_edge_at": "0.80 of the way from Γ to X", "valence_edge_at": "Γ"}, "cell": {"about": "One neutral dopant in a periodic cell with the undoped lattice, so the dopants form an ordered array, all of them substitutional, with no pairs, clusters or compensating defects. It doesn't show whether so much can be dissolved, or how much of it would be active in a real sample. In particular, one neutral dopant can't form a negative DX centre by taking another's electron.", "formula": "B63As64Sn", "nearest_dopants_apart_ang": 13.5, "vectors_ang": [[0.0, 9.569, 9.569], [9.569, 0.0, 9.569], [9.569, 9.569, 0.0]]}, "structure": {"method": "r²SCAN in VASP 6.6.1 (our patched build), on a k-mesh of 3×3×3, through Γ, with our own optimiser. PBEsol first relaxed 6 starts with no symmetry in a cell of 64 atoms: the dopant on its site, with its neighbours moved out or in, with a bond broken in either of two ways, and shaken. r²SCAN then relaxed the lowest few there, each with the symmetry that it nearly had, and the best once more with no symmetry and a bond stretched. The lowest, and up to three others that might be lower at this concentration, were then relaxed in this cell. A form with less symmetry is taken only if it's lower by about 0.03 eV. In r²SCAN, a dopant whose valence differs from the replaced atom's began with a moment, and unless one is given lost it, or was lower without it. A hybrid's own relaxation, which wasn't run, might trap a carrier that this leaves free.", "site": "B site, beside 4 As", "point_group": "-43m", "keeps_the_site's_symmetry": true, "dopant's_move_ang": 0.0, "bonds_ang": ["As 2.425", "As 2.425", "As 2.425", "As 2.425"], "the_replaced_atom's_bonds_ang": ["As 2.072", "As 2.072", "As 2.072", "As 2.072"], "atoms_near_the_dopant_ang": ["Sn 0.000 0.000 0.000", "As 1.400 -1.400 -1.400", "As -1.400 -1.400 1.400", "As 1.400 1.400 1.400", "As -1.400 1.400 -1.400", "B 2.449 2.449 -0.004", "B -2.449 -2.449 -0.004", "B 2.449 -0.004 2.449", "B 0.004 -2.449 2.449", "B -2.449 -0.004 -2.449", "B 0.004 2.449 -2.449", "B -0.004 2.449 2.449", "B -2.449 0.004 2.449", "B -2.449 2.449 0.004", "B -0.004 -2.449 -2.449", "B 2.449 0.004 -2.449", "B 2.449 -2.449 0.004", "As -1.195 1.195 3.599", "As -3.599 1.195 1.195", "As -1.195 3.599 1.195", "As -1.195 -3.599 -1.195", "As 3.599 1.195 -1.195", "As 1.195 -3.599 1.195", "As 3.599 -1.195 1.195", "As -1.195 -1.195 -3.599", "As 1.195 1.195 -3.599", "As 1.195 -1.195 3.599", "As -3.599 -1.195 -1.195", "As 1.195 3.599 -1.195"]}, "lattice_strain": {"method": "r²SCAN in VASP 6.6.1 (our patched build): the doped cell's stress, less the undoped cell's and corrected for the plane waves' cutoff and the forces left on its atoms, over the host's stiffness. This is the strain that would free the cell, to first order, averaged over the dopant's orientations. It includes the free carriers' own effect. The bands below are at the undoped lattice, and the gap's further change is the undoped host's under this strain, in r²SCAN.", "known_error": "Against measured lattices, for 17 dopants in Si, Ge, diamond, GaAs, GaSb and two oxides, the median error in the strain over the dopants' density was 0.25 Å³, or 9%, with every sign right, which passed our check. In those oxides, Nb's in SrTiO₃ was 1% too large, and Sn's in In₂O₃ 37% too small. It has no layered host.", "mean_linear_strain_percent": 0.464, "linear_strain_over_the_dopants'_density_ang3": 8.13, "gap's_further_change_eV": 0.015}, "bands": {"method": "Each method is a self-consistent run in VASP 6.6.1 (our patched build) on the structure above, with a Gaussian smearing of 0.08 eV and no spin–orbit coupling. Our own script unfolds its orbitals by projecting them on the host's Bloch states. A doped cell's band edge is where most of the weight of the host's edge state has gone, so the dopant's own states may lie in the gap beyond it. Where the dopant splits degenerate states, an edge or valley is the mean of those that fold onto one k-point of the cell. Changes are from the same cell with no dopant, and an edge's own shift is against the mean potential at the cores of the host's atoms beyond the dopant's neighbours. A share on an atom is that of the weight within all the atoms' spheres. Carriers count as free where over half of their orbital (or 35%, if that gives a whole number of them) lies on the host's few states nearest the edge, or nearly all on its nearest dozen, and the edge itself holds some. Two filled orbitals that share one such state evenly count as one. The plane waves reach 330 eV, with the PAW files As_GW, B_GW and Sn_d. The undoped host's Fermi surface for that many carriers comes from fine k-meshes of its primitive cell, in the same method, at 0 K, and gives the rigid bands' values. The unfolded band's shift and slope at 2 pairs of k-points then give the values with the dopant, and those with the same carriers in a uniform background in its place. Those points lie away from the array's Bragg planes, on HSE06's surface for the nearest of 0.5, 1, 2 or 3 carriers in the cell. An ordered array also slows an orbital just by mixing in the host's states that it folds nearby, as a random alloy wouldn't. So the slope is divided by that which the same mixture of up to 14 of the nearest would have in the rigid bands. The Fermi level and the edges keep the array's repulsion between those states, except among nearly level ones, whose mean is taken. The optical mass is ne²/ε₀ωp², with ωp unscreened, so a measured plasma edge lies lower by about √ε∞. It has no enhancement by phonons. None of these functionals has the carriers' dynamical screening, which narrows a real doped crystal's gap, and only the hybrid has part of their exchange. The array folds host states near the conduction edge onto each other, and the dopant's self-consistent potential mixes them. The scattering potential is the root-mean-square matrix element between those that first become nearly level, about 0.01 eV from the edge and 0.66 Å⁻¹ apart, times the cell's volume. Where a second band is nearly level at the same wavevector, the mean includes the element with it too, which may be zero by symmetry. In the Born approximation the rate of scattering between them goes as its square. It isn't a mobility, and says nothing of scattering between other states. It's left out where the dopant mixes them strongly with further levels.", "known_error": "The masses missed our check against measured plasma energies: for 10 pairs of host and dopant, HSE06's median error was 32%, and the meta-GGAs' 19 to 34%. In HSE06, Mo in In₂O₃ got no mass, and counts as a miss. P in Ge was within 1%, Sn in In₂O₃ about 10% too light, C in GaAs 45% too heavy, and Nb in SrTiO₃ 65% too light. Two labs' masses for Al in ZnO themselves differ by a factor of 1.8. The rise of the absorption edge, or of the Fermi level over the valence edge, missed our check: for 10 donors in oxides and GaN, HSE06's was always above the measured one, by a median of 0.24 eV, or 82%, and the meta-GGAs' by 0.23 to 0.29 eV. It had the right order in 39 of the 41 pairs of one lab's samples that differ by over 0.05 eV. The gap's narrowing by carriers missed our check: for Si in β-Ga₂O₃ and Zn in GaAs, HSE06 gave only about 12% of that inferred from measurements, and the meta-GGAs about 5%. In our tests on F in ZnO and Al in Si, a cutoff of 620 eV with finer grids moved the meta-GGAs' change of gap, Fermi level and mass by at most 1%. For Al in 54 atoms of Si, a finer k-mesh moved HSE06's by 3%, 1% and under 1%. The array's shape matters. For 147 dopants in two shapes of cell, scaled to one concentration, r²SCAN's change of gap differed by a median of 0.012 eV (28% of it), and for one in ten by over 0.04 eV, or more than its own size. Between two shapes of cell, for 120 donors and acceptors in r²SCAN, the dopant's effect on the Fermi level differed by a median of 0.006 eV (2% of its depth), and for one in ten by over 0.04 eV (9%). Its effect on the mass differed by under 4% of the mass for nine in ten.", "HSE06, a screened hybrid": {"k_mesh": "2×2×2, through Γ", "spin": "It was run without spin.", "outcome": "Each dopant gives 1 free electron to the host's conduction band, or 5.7×10²⁰ cm⁻³.", "undoped_gap_eV": 1.821, "gap_change_eV": -0.076, "conduction_edge": {"shift_eV": -0.078, "weight_kept_percent": 98, "on_the_dopant_percent": 3.2}, "valence_edge": {"shift_eV": -0.002, "weight_kept_percent": 98, "on_the_dopant_percent": 1.6}, "free_electrons": {"with_the_dopant": {"fermi_level_above_the_conduction_edge_eV": 0.178, "fermi_level_above_the_valence_edge_eV": 1.923, "optical_mass_in_electron_masses": 0.325, "unscreened_plasma_energy_eV": 1.56}, "undoped_in_a_uniform_background": {"gap_change_eV": -0.019, "fermi_level_above_the_conduction_edge_eV": 0.206, "optical_mass_in_electron_masses": 0.321, "unscreened_plasma_energy_eV": 1.57}, "undoped_with_rigid_bands": {"fermi_level_above_the_conduction_edge_eV": 0.205, "optical_mass_in_electron_masses": 0.322, "unscreened_plasma_energy_eV": 1.56, "states_at_the_fermi_level_per_eV_cm3": 4.5e+21}}, "band_at_the_fermi_surface": {"slope_over_the_undoped_band's": 0.99, "at_each_pair_of_k_points": [0.98, 1.0], "with_only_the_seven_nearest_put_down_to_the_array": 0.97, "with_the_array's_own_slowing": 0.81, "weight_kept_percent": 81, "on_the_dopant_percent": 5.5, "mostly_in_its_shell": "s", "on_the_replaced_atom_when_undoped_percent": 0.7}, "scattering_potential_for_electrons_eV_ang3": 5.0}, "r²SCAN, a meta-GGA": {"k_mesh": "6×6×6, through Γ", "spin": "It was run without spin.", "outcome": "Each dopant gives 1 free electron to the host's conduction band, or 5.7×10²⁰ cm⁻³.", "undoped_gap_eV": 1.364, "gap_change_eV": -0.058, "conduction_edge": {"shift_eV": -0.061, "weight_kept_percent": 98, "on_the_dopant_percent": 3.0}, "valence_edge": {"shift_eV": -0.003, "weight_kept_percent": 98, "on_the_dopant_percent": 1.5}, "free_electrons": {"with_the_dopant": {"fermi_level_above_the_conduction_edge_eV": 0.172, "fermi_level_above_the_valence_edge_eV": 1.479, "optical_mass_in_electron_masses": 0.333, "unscreened_plasma_energy_eV": 1.54}, "undoped_in_a_uniform_background": {"gap_change_eV": -0.005, "fermi_level_above_the_conduction_edge_eV": 0.199, "optical_mass_in_electron_masses": 0.327, "unscreened_plasma_energy_eV": 1.55}, "undoped_with_rigid_bands": {"fermi_level_above_the_conduction_edge_eV": 0.199, "optical_mass_in_electron_masses": 0.327, "unscreened_plasma_energy_eV": 1.55, "states_at_the_fermi_level_per_eV_cm3": 4.6e+21}, "rigid_bands'_change_with_spin_orbit_coupling": {"fermi_level's_depth_eV": -0.001, "optical_mass_percent": 0}}, "band_at_the_fermi_surface": {"slope_over_the_undoped_band's": 0.98, "at_each_pair_of_k_points": [0.97, 0.99], "with_only_the_seven_nearest_put_down_to_the_array": 0.96, "with_the_array's_own_slowing": 0.81, "weight_kept_percent": 81, "on_the_dopant_percent": 5.0, "mostly_in_its_shell": "s", "on_the_replaced_atom_when_undoped_percent": 0.7}}, "TASK, a meta-GGA made for band gaps": {"k_mesh": "6×6×6, through Γ", "spin": "It was run without spin.", "outcome": "Each dopant gives 1 free electron to the host's conduction band, or 5.7×10²⁰ cm⁻³.", "undoped_gap_eV": 1.574, "gap_change_eV": -0.068, "conduction_edge": {"shift_eV": -0.069, "weight_kept_percent": 98, "on_the_dopant_percent": 2.9}, "valence_edge": {"shift_eV": 0.0, "weight_kept_percent": 98, "on_the_dopant_percent": 1.4}, "free_electrons": {"with_the_dopant": {"fermi_level_above_the_conduction_edge_eV": 0.165, "fermi_level_above_the_valence_edge_eV": 1.671, "optical_mass_in_electron_masses": 0.314, "unscreened_plasma_energy_eV": 1.58}, "undoped_in_a_uniform_background": {"gap_change_eV": -0.01, "fermi_level_above_the_conduction_edge_eV": 0.205, "optical_mass_in_electron_masses": 0.31, "unscreened_plasma_energy_eV": 1.59}, "undoped_with_rigid_bands": {"fermi_level_above_the_conduction_edge_eV": 0.205, "optical_mass_in_electron_masses": 0.31, "unscreened_plasma_energy_eV": 1.59, "states_at_the_fermi_level_per_eV_cm3": 4.4e+21}}, "band_at_the_fermi_surface": {"slope_over_the_undoped_band's": 0.99, "at_each_pair_of_k_points": [0.97, 0.99], "with_only_the_seven_nearest_put_down_to_the_array": 0.96, "with_the_array's_own_slowing": 0.74, "weight_kept_percent": 73, "on_the_dopant_percent": 5.7, "mostly_in_its_shell": "s", "on_the_replaced_atom_when_undoped_percent": 0.7}, "scattering_potential_for_electrons_eV_ang3": 4.0}, "LAK, a meta-GGA made for gaps and bonding": {"k_mesh": "6×6×6, through Γ", "spin": "It was run without spin.", "outcome": "Each dopant gives 1 free electron to the host's conduction band, or 5.7×10²⁰ cm⁻³.", "undoped_gap_eV": 1.714, "gap_change_eV": -0.066, "conduction_edge": {"shift_eV": -0.064, "weight_kept_percent": 98, "on_the_dopant_percent": 3.1}, "valence_edge": {"shift_eV": 0.002, "weight_kept_percent": 98, "on_the_dopant_percent": 1.7}, "free_electrons": {"with_the_dopant": {"fermi_level_above_the_conduction_edge_eV": 0.159, "fermi_level_above_the_valence_edge_eV": 1.807, "optical_mass_in_electron_masses": 0.338, "unscreened_plasma_energy_eV": 1.53}, "undoped_in_a_uniform_background": {"gap_change_eV": -0.004, "fermi_level_above_the_conduction_edge_eV": 0.192, "optical_mass_in_electron_masses": 0.333, "unscreened_plasma_energy_eV": 1.54}, "undoped_with_rigid_bands": {"fermi_level_above_the_conduction_edge_eV": 0.193, "optical_mass_in_electron_masses": 0.333, "unscreened_plasma_energy_eV": 1.54, "states_at_the_fermi_level_per_eV_cm3": 4.7e+21}}, "band_at_the_fermi_surface": {"slope_over_the_undoped_band's": 0.99, "at_each_pair_of_k_points": [0.97, 0.99], "with_only_the_seven_nearest_put_down_to_the_array": 0.96, "with_the_array's_own_slowing": 0.77, "weight_kept_percent": 76, "on_the_dopant_percent": 5.6, "mostly_in_its_shell": "s", "on_the_replaced_atom_when_undoped_percent": 0.7}}, "agreement": "The methods agree on the number of free carriers. At the undoped lattice the gap narrows in HSE06, r²SCAN, TASK and LAK. Against the rigid bands', the optical mass changes by no more than 8% in HSE06, r²SCAN, TASK and LAK."}, "run_times": ["PBEsol relaxation of a doped cell in VASP, 6 runs (64 atoms): 181 to 337 s each on 8 vCPUs (AMD EPYC, Intel Xeon).", "r²SCAN relaxation of a doped cell in VASP, 2 runs (64 to 128 atoms): 356 to 680 s each on 16 vCPUs (AMD EPYC, Intel Xeon).", "r²SCAN relaxation of a doped cell in VASP (64 atoms): 733 s on 32 vCPUs (AMD EPYC).", "r²SCAN bands of the doped cell in VASP (128 atoms): 892 s on 32 vCPUs (Intel Xeon).", "r²SCAN stress of the doped cell in VASP (128 atoms): 1,953 s on 32 vCPUs (AMD EPYC).", "r²SCAN stress of the undoped cell in VASP (128 atoms): 1,725 s on 32 vCPUs (AMD EPYC).", "r²SCAN bands of the undoped cell in VASP (128 atoms): 1,141 s on 32 vCPUs (AMD EPYC).", "r²SCAN bands of the undoped cell with carriers in a uniform background in VASP (128 atoms): 1,349 s on 32 vCPUs (Intel Xeon).", "TASK bands of the doped cell in VASP (128 atoms): 1,028 s on 32 vCPUs (AMD EPYC).", "TASK bands of the undoped cell in VASP (128 atoms): 993 s on 32 vCPUs (Intel Xeon).", "TASK bands of the undoped cell with carriers in a uniform background in VASP (128 atoms): 1,060 s on 32 vCPUs (Intel Xeon).", "LAK bands of the doped cell in VASP (128 atoms): 1,161 s on 32 vCPUs (AMD EPYC).", "LAK bands of the undoped cell in VASP (128 atoms): 757 s on 32 vCPUs (AMD EPYC).", "LAK bands of the undoped cell with carriers in a uniform background in VASP (128 atoms): 1,267 s on 32 vCPUs (AMD EPYC).", "HSE06 bands of the doped cell in VASP (128 atoms): 6,336 s on 32 vCPUs (AMD EPYC).", "HSE06 bands of the undoped cell in VASP (128 atoms): 4,752 s on 32 vCPUs (Intel Xeon).", "HSE06 bands of the undoped cell with carriers in a uniform background in VASP (128 atoms): 3,966 s on 32 vCPUs (AMD EPYC)."]}